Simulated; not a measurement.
{"formula": "La5Ir3In2", "space_group": "I2_13", "property": "Mössbauer parameters", "of": {"nucleus": "193Ir"}, "method": {"name": "r²SCAN", "program": "dft", "known_error": "These runs use's own PAW data, which differ from the ground state's."}, "notes": ["Spin–orbit coupling is left out, which can move the gradients at and beside Ir and In. In our tests it moved some heavy elements' by next to nothing, and Bi's in Bi₂Se₃ by over half.", "Where the asymmetry is near 1, the signs and Vzz's axis say little."], "structure": {"cell": {"a": 10.209}, "sites": [["La", "8a", 0.1052, 0.1052, 0.1052], ["La", "12b", 0.4316, 0, 0.25], ["Ir", "12b", 0.8844, 0, 0.25], ["In", "8a", 0.3025, 0.3025, 0.3025]], "relaxed_in": "r²SCAN", "starting_structure": "a guess, made by putting other elements into another crystal's structure, and relaxing or resizing it with learned potentials"}, "values": {"sites": {"Ir": {"isomer_shift_mm_per_s": 1.88, "quadrupole_splitting_mm_per_s": 5.95, "Vzz_1e21_V_per_m2": 34.0, "asymmetry": 0.93, "Vzz_axis": "at 87° to its shortest bond (to In)"}}}, "ground_state": {"method": "r²SCAN", "program": "dft", "energy_above_hull_meV_per_atom": 2, "magnetic_order": "none"}, "notes_on_the_results": {"notes": ["The parameters are for atoms at rest. Velocities are for the γ ray of 73 keV. The splitting has the sign of eQVzz, for the ground level's tabulated quadrupole moment Q of +751 mb (Stone, IAEA, INDC(NDS)-0833, 2021).", "By Löwdin's projections in the DFT code, Ir's d orbitals hold 8.09 electrons, and dxy + dx²−y² − (dxz + dyz)/2 − dz² is −0.01, with z along the axis of Vzz. These counts move charge from anions to cations, so they compare only between sites with like neighbours, and to about 0.03 electron. A positive imbalance makes Vzz more positive, but uneven p orbitals, which aren't counted, often outweigh it.", "The isomer shift is against Ir metal, from the density at the nucleus by a straight line that is fitted to the measured shifts of 7 sites. So few sites make the known error itself unsure, and five of them are complex ions, which we calculated in salts of our own choice."]}, "run_times": {"this_property": ["r²SCAN single point with electric field gradients (20 atoms, 8×8×8 k-mesh): 7.4 min on 4 vCPUs (Intel Xeon).", "r²SCAN single point with electric field gradients on a coarser k-mesh as a check (20 atoms, 6×6×6 k-mesh): 1.7 min on 4 vCPUs (Intel Xeon).", "r²SCAN single point (20 atoms, 6×6×6 k-mesh): 34 s on 16 vCPUs (AMD EPYC).", "Together these used 46 vCPU-minutes."]}}